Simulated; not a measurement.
{"material": "amorphous SiO₂/largely crystalline HfO₂ with an oxide layer of 50% Ge and 50% Ra", "family": "dipole layers between amorphous silica and largely crystalline hafnia", "design": {"dopant": "Ra", "codopant": "Ge", "share": 50}, "added_cations_1e14_per_cm2": {"Ge": 3.63, "Ra": 3.63}, "method": "Learned potentials made this structure. NEP89 quenched the two films, and PET-MAD relaxed them, and then, with every mass set to 25 u, melted the middle of the stack at 5000 K, held it at 3200 K for 4.5 ps, cooled it to 1400 K in 9 ps and then to 100 K, and relaxed it. r²SCAN at 500 eV (PAW, Γ point, dipole correction) then relaxed it for up to 12 steps, towards 0.12 eV/Å. Atoms tagged 0 stayed where the potentials put them, and those tagged 2 moved as one body. The undoped stacks' and crystalline oxides' values were calculated beforehand in the DFT code, with the same PAW files. A threshold shift is the vacuum step of a blank, which is the same stack with a layer of HfO₂, less this stack's.", "check_against_measurements": "This method missed its check: for six elements, differences between mean shifts were 0.32 V off, where 0.25 was allowed and predicting no change gives 0.44. That supports a large change's direction, and not its size. The other quantities are unchecked. No measured shift was compared for Ge. No measured shift was compared for Ra.", "limits": "There is no silicon channel, gate metal or fixed charge, and the layer was put at the interface by hand. The potentials have no explicit long-range electrostatics. PET-MAD's energies favour large dipoles more than r²SCAN's do, so it probably exaggerates differences between layers. The slab's free faces can set its gap. The melt's height is fixed by an assumed volume for each oxide, which the added thickness mostly repeats.", "note": "This is one small glass. Its step scatters from glass to glass by 0.6 to 1.2 V, depending on the layer, so only the mean of many is a prediction. A state's shares are as the DFT code divides it among the atoms, and another division would give other shares.", "zero_of_the_shifts": "The blank only adds HfO₂ to HfO₂, which should shift nothing, yet its vacuum step lies 0.26 ± 0.05 V from that of the stack with no layer, for an unknown cause. So the zero of these shifts is unsure by about that much, and those from the blank were mostly more negative than the measured ones.", "threshold_shift_of_all_cells_V": {"mean": -0.895, "standard_error": 0.082, "cells": 118, "mean_from_the_stack_with_no_layer": -0.644}, "r2SCAN": {"vacuum_step_hafnia_less_silica_eV": -0.042, "slab_gap_eV": 3.955, "highest_filled_state_shares": {"O": 0.95, "Si": 0.0, "Hf": 0.05, "Ge": 0.0, "Ra": 0.0}, "lowest_empty_state_shares": {"O": 0.62, "Si": 0.06, "Hf": 0.13, "Ge": 0.14, "Ra": 0.04}, "threshold_shift_V": -1.635, "largest_force_left_eV_per_angstrom": 0.034, "dopants": {"Ge": {"effective_coordination_number": 3.96, "oxygen_bond_angstrom": 1.754, "share_of_its_oxygens_on_Si": 0.2, "share_of_its_oxygens_on_Hf": 0.73}, "Ra": {"effective_coordination_number": 6.42, "oxygen_bond_angstrom": 2.822, "share_of_its_oxygens_on_Si": 0.11, "share_of_its_oxygens_on_Hf": 0.93}}, "Si_O_Si_bridges": 44, "oxygens_on_one_Si": 7, "O_O_bonds": 0}, "structure_from_the_learned_potentials": {"cell_angstrom": [10.5, 10.5, 29.0], "elements": "O O O O Si O O Si Si Si O O Si O O O O Si Si O O O O O Si Si O Si O O O O O Si Si Si O Si Si Si Si O O O O O O Si O O O O O O O O O O Si Si Si O O Si O O Si O O O Si O O O Hf O O Hf O O O Hf O O Hf O Hf Hf O O O O Hf Hf Hf O O O Hf Hf O O O O O O O Hf Hf Hf Hf O O Hf Hf O O O O Hf O O Hf Hf O Hf O Hf O O O Hf O O O O O O Hf O O O O O Ge Ra O O Ra O Ra O O O O O Ge O O Ge Ra O O Ge", "tags": "01001011111001110110111010011010100000000111001001101010000100000110111021211212122221222112111221122222221111111222111112112112121212122222121111111111111111111111", "positions_angstrom": [[6.782, 2.084, 7.281], [8.865, 8.627, 10.481], [2.41, 1.189, 8.078], [6.141, 0.869, 5.041], [0.232, 6.372, 12.047], [6.708, 7.78, 6.31], [7.348, 6.409, 10.388], [1.136, 2.525, 10.995], [10.462, 4.849, 9.521], [9.238, 8.864, 12.064], [2.417, 2.916, 11.868], [4.824, 8.987, 5.162], [7.979, 6.825, 6.728], [4.985, 2.23, 11.761], [4.772, 6.212, 9.549], [0.435, 6.127, 10.422], [10.348, 5.186, 7.963], [2.47, 0.362, 9.472], [7.893, 7.866, 9.476], [9.706, 1.882, 7.684], [1.344, 1.033, 10.407], [7.979, 8.639, 13.05], [8.961, 4.441, 10.08], [5.014, 4.557, 7.478], [5.221, 0.851, 10.932], [10.426, 5.354, 6.348], [1.465, 5.712, 5.896], [8.173, 5.182, 11.272], [2.132, 9.325, 9.116], [2.702, 5.34, 8.174], [0.918, 3.579, 9.793], [10.083, 3.88, 5.791], [10.314, 2.439, 11.931], [9.359, 0.531, 8.518], [7.016, 2.098, 5.668], [4.957, 0.007, 5.77], [5.346, 5.989, 5.22], [6.513, 0.741, 8.138], [1.21, 9.049, 7.802], [5.143, 7.518, 5.83], [9.977, 2.309, 6.137], [6.339, 8.332, 9.5], [9.691, 10.396, 12.362], [9.168, 5.88, 12.302], [9.336, 6.486, 5.852], [7.905, 10.429, 8.157], [3.838, 0.386, 10.261], [2.366, 6.455, 7.047], [0.948, 1.643, 5.802], [7.805, 1.697, 12.317], [6.184, 1.127, 9.663], [7.331, 5.355, 6.917], [0.053, 7.985, 12.376], [8.602, 1.874, 5.328], [4.012, 3.873, 10.033], [1.222, 7.476, 7.592], [6.362, 3.542, 5.268], [3.753, 7.246, 6.693], [2.174, 0.802, 6.482], [5.713, 7.123, 10.443], [5.979, 4.816, 6.198], [10.334, 9.829, 8.077], [5.356, 10.391, 7.367], [4.13, 4.898, 8.795], [1.809, 9.721, 6.454], [5.396, 7.473, 11.932], [3.917, 3.433, 11.612], [3.577, 0.885, 5.662], [9.177, 0.986, 10.059], [4.228, 4.476, 12.841], [9.217, 1.281, 11.641], [8.545, 7.534, 8.048], [7.724, 5.596, 22.132], [6.422, 4.0, 19.344], [2.472, 6.715, 22.429], [2.354, 6.744, 20.342], [1.306, 0.564, 17.837], [9.474, 1.464, 22.43], [1.086, 3.544, 17.076], [7.722, 8.123, 21.94], [4.648, 9.569, 19.451], [4.222, 4.132, 23.529], [4.214, 2.875, 21.946], [5.973, 8.088, 23.892], [2.472, 1.467, 22.43], [4.605, 5.052, 15.832], [5.974, 6.714, 22.424], [4.222, 9.381, 23.527], [2.475, 5.281, 23.959], [9.56, 1.45, 20.259], [1.252, 5.693, 13.002], [0.719, 8.122, 21.943], [7.966, 2.608, 19.563], [2.179, 1.942, 16.474], [4.066, 7.592, 19.616], [5.976, 5.28, 23.952], [0.72, 2.873, 21.948], [1.17, 8.85, 15.705], [9.697, 3.086, 16.272], [5.974, 1.464, 22.428], [9.473, 2.837, 23.9], [2.47, 8.089, 23.898], [5.972, 0.028, 23.955], [2.474, 0.03, 23.956], [4.222, 0.35, 22.136], [7.722, 2.872, 21.944], [8.59, 2.232, 17.663], [5.996, 8.903, 13.34], [5.034, 4.228, 17.901], [7.708, 5.804, 19.519], [4.448, 1.02, 19.339], [0.404, 1.622, 15.547], [6.649, 5.59, 17.423], [0.722, 9.377, 23.527], [7.723, 9.377, 23.525], [9.474, 0.027, 23.957], [3.764, 7.789, 17.499], [3.697, 2.673, 18.074], [6.008, 6.924, 20.159], [0.801, 0.354, 19.752], [1.048, 7.344, 17.878], [7.723, 0.347, 22.138], [5.371, 7.179, 16.249], [2.172, 9.094, 17.32], [9.472, 8.086, 23.895], [0.547, 7.724, 19.704], [2.53, 1.386, 20.26], [7.724, 4.13, 23.525], [6.154, 1.442, 20.265], [9.472, 5.28, 23.954], [3.269, 2.814, 15.049], [0.723, 4.129, 23.531], [5.82, 1.028, 17.703], [5.972, 2.84, 23.896], [2.063, 9.187, 19.5], [0.723, 0.346, 22.137], [0.725, 5.594, 22.138], [2.472, 2.839, 23.902], [9.475, 6.713, 22.425], [4.214, 8.124, 21.942], [9.408, 6.696, 20.365], [4.222, 5.598, 22.137], [9.985, 9.39, 19.419], [8.48, 7.114, 18.091], [7.433, 3.058, 13.374], [9.379, 9.895, 15.473], [7.313, 7.106, 15.376], [4.738, 7.907, 14.613], [1.559, 4.172, 19.646], [4.043, 5.57, 18.733], [1.572, 6.106, 15.44], [9.463, 5.169, 16.253], [6.071, 10.369, 14.835], [7.137, 4.316, 12.136], [3.569, 0.083, 16.59], [6.114, 8.886, 17.058], [8.156, 6.235, 16.604], [8.991, 4.267, 19.539], [8.704, 3.09, 14.537], [5.374, 10.397, 16.441], [7.402, 9.435, 19.519], [6.052, 3.027, 14.449], [5.681, 10.23, 11.961], [4.521, 3.863, 14.476]]}, "structure_after_r2SCAN": {"cell_angstrom": [10.5, 10.5, 29.0], "elements": "O O O O Si O O Si Si Si O O Si O O O O Si Si O O O O O Si Si O Si O O O O O Si Si Si O Si Si Si Si O O O O O O Si O O O O O O O O O O Si Si Si O O Si O O Si O O O Si O O O Hf O O Hf O O O Hf O O Hf O Hf Hf O O O O Hf Hf Hf O O O Hf Hf O O O O O O O Hf Hf Hf Hf O O Hf Hf O O O O Hf O O Hf Hf O Hf O Hf O O O Hf O O O O O O Hf O O O O O Ge Ra O O Ra O Ra O O O O O Ge O O Ge Ra O O Ge", "tags": "01001011111001110110111010011010100000000111001001101010000100000110111021211212122221222112111221122222221111111222111112112112121212122222121111111111111111111111", "positions_angstrom": [[6.782, 2.084, 7.281], [8.928, 8.675, 10.4], [2.41, 1.189, 8.078], [6.141, 0.869, 5.041], [0.36, 6.418, 11.952], [6.708, 7.78, 6.31], [7.409, 6.42, 10.371], [1.183, 2.547, 10.992], [10.505, 4.843, 9.509], [9.369, 8.886, 11.971], [2.458, 2.958, 11.857], [4.824, 8.987, 5.162], [7.979, 6.825, 6.728], [4.989, 2.177, 11.744], [4.805, 6.196, 9.53], [0.5, 6.152, 10.323], [10.348, 5.186, 7.963], [2.494, 0.354, 9.476], [7.918, 7.878, 9.477], [9.706, 1.882, 7.684], [1.399, 1.047, 10.423], [8.13, 8.609, 12.94], [9.015, 4.442, 10.073], [5.014, 4.557, 7.478], [5.252, 0.806, 10.92], [10.426, 5.354, 6.348], [1.465, 5.712, 5.896], [8.262, 5.213, 11.27], [2.131, 9.326, 9.108], [2.702, 5.34, 8.174], [0.967, 3.575, 9.763], [10.083, 3.88, 5.791], [10.346, 2.471, 11.898], [9.359, 0.531, 8.518], [7.016, 2.098, 5.668], [4.957, 0.007, 5.77], [5.346, 5.989, 5.22], [6.513, 0.741, 8.138], [1.21, 9.049, 7.802], [5.143, 7.518, 5.83], [9.977, 2.309, 6.137], [6.358, 8.32, 9.481], [9.794, 10.422, 12.301], [9.288, 5.946, 12.235], [9.336, 6.486, 5.852], [7.905, 10.429, 8.157], [3.876, 0.337, 10.232], [2.366, 6.455, 7.047], [0.948, 1.643, 5.802], [7.824, 1.687, 12.198], [6.19, 1.15, 9.646], [7.331, 5.355, 6.917], [0.21, 8.036, 12.213], [8.602, 1.874, 5.328], [4.044, 3.818, 9.974], [1.222, 7.476, 7.592], [6.362, 3.542, 5.268], [3.753, 7.246, 6.693], [2.174, 0.802, 6.482], [5.752, 7.101, 10.426], [5.979, 4.816, 6.198], [10.334, 9.829, 8.077], [5.356, 10.391, 7.367], [4.13, 4.898, 8.795], [1.809, 9.721, 6.454], [5.463, 7.424, 11.913], [3.969, 3.414, 11.563], [3.577, 0.885, 5.662], [9.218, 1.008, 10.033], [4.38, 4.5, 12.705], [9.271, 1.295, 11.609], [8.545, 7.534, 8.048], [8.013, 5.517, 21.868], [6.707, 3.94, 19.104], [2.761, 6.636, 22.164], [2.65, 6.685, 20.089], [1.526, 0.512, 17.584], [9.763, 1.385, 22.165], [1.328, 3.516, 16.886], [8.011, 8.043, 21.675], [4.906, 9.537, 19.194], [4.511, 4.052, 23.264], [4.503, 2.796, 21.681], [6.261, 8.009, 23.627], [2.761, 1.387, 22.166], [4.761, 5.05, 15.654], [6.263, 6.635, 22.159], [4.51, 9.302, 23.262], [2.764, 5.202, 23.694], [9.817, 1.373, 20.002], [1.408, 5.707, 12.84], [1.008, 8.043, 21.678], [8.238, 2.532, 19.294], [2.396, 1.921, 16.275], [4.352, 7.55, 19.394], [6.264, 5.201, 23.688], [1.009, 2.793, 21.683], [1.395, 8.841, 15.495], [9.958, 3.078, 16.072], [6.262, 1.385, 22.164], [9.762, 2.758, 23.636], [2.759, 8.009, 23.634], [6.261, -0.051, 23.691], [2.762, -0.049, 23.692], [4.511, 0.27, 21.872], [8.011, 2.793, 21.68], [8.865, 2.128, 17.4], [6.162, 8.858, 13.287], [5.31, 4.152, 17.673], [7.998, 5.732, 19.236], [4.716, 0.972, 19.118], [0.653, 1.643, 15.304], [6.929, 5.473, 17.128], [1.011, 9.298, 23.263], [8.012, 9.297, 23.261], [9.762, -0.052, 23.692], [4.0, 7.756, 17.294], [3.933, 2.642, 17.85], [6.296, 6.858, 19.899], [1.056, 0.288, 19.505], [1.332, 7.27, 17.633], [8.012, 0.268, 21.874], [5.58, 7.13, 16.112], [2.41, 9.07, 17.085], [9.761, 8.006, 23.63], [0.819, 7.651, 19.441], [2.795, 1.317, 20.009], [8.013, 4.051, 23.26], [6.435, 1.376, 20.023], [9.761, 5.2, 23.69], [3.422, 2.798, 14.81], [1.012, 4.05, 23.267], [6.08, 1.048, 17.481], [6.26, 2.76, 23.632], [2.316, 9.132, 19.27], [1.012, 0.266, 21.873], [1.014, 5.515, 21.874], [2.76, 2.76, 23.637], [9.764, 6.634, 22.161], [4.503, 8.045, 21.678], [9.678, 6.623, 20.094], [4.511, 5.519, 21.873], [10.27, 9.314, 19.146], [8.738, 7.042, 17.795], [7.554, 3.025, 13.309], [9.589, 9.95, 15.318], [7.483, 7.07, 15.111], [4.887, 7.905, 14.528], [1.884, 4.105, 19.434], [4.377, 5.539, 18.478], [1.892, 6.056, 15.299], [9.693, 5.143, 15.905], [6.323, 10.372, 14.668], [7.246, 4.342, 12.137], [3.83, 0.049, 16.386], [6.367, 8.85, 16.856], [8.387, 6.193, 16.296], [9.275, 4.186, 19.222], [8.876, 2.961, 14.382], [5.628, 10.369, 16.276], [7.689, 9.36, 19.318], [6.195, 3.015, 14.389], [5.767, 10.163, 11.881], [4.678, 3.867, 14.328]]}, "run_times": ["melt and quench of 2 cells with the learned potential PET-MAD, 64 runs (164 atoms): 2,034 to 4,594 s each on 4 vCPUs (AMD EPYC, Intel Xeon).", "r²SCAN relaxation, 128 runs (164 atoms): 271 to 3,019 s each on 16 vCPUs (AMD EPYC, Intel Xeon).", "HSE06 single point, 4 runs (164 atoms): 438 to 837 s each on 16 vCPUs (AMD EPYC, Intel Xeon)."]}